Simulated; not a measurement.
{"formula": "Ca2NiIrO6", "space_group": "C2/m", "property": "Bader charges", "method": {"name": "r²SCAN+U (U = 2.4 eV on Ni), with Bader's analysis of the density", "program": "our DFT code", "known_error": "In our tests on over 100 crystals, our DFT code's and VASP's mean charges of an element differed by 0.01 e in the median, and by about 0.3 e at most, in perchlorates, where our DFT code's match a calculation with all the electrons."}, "notes": ["A Bader charge is not an oxidation state: in a salt it's usually smaller, and in an alloy it also counts how the atoms share the space.", "Our own script averages the atoms' charges, and gives any maximum of the density on a bond between two like atoms of a non-metal or metalloid to those atoms.", "The values leave out spin–orbit coupling.", "The remaining notes are on the crystal's structure and ground state.", "With spin–orbit coupling a gap in r²SCAN+U is usually too narrow, so it needn't be nearer the real one than the gap without.", "The magnetic orders were compared without spin–orbit coupling, which is strong on Ir, and can change which is lowest.", "r²SCAN+U can choose the wrong magnetic order, or give one to a crystal that really has none."], "caution": "The crystal's structure or ground state is in some doubt; see the notes after the results.", "structure": {"cell": {"a": 9.39, "b": 5.426, "c": 5.494, "beta": 125.26}, "sites": [["Ca", "4i", 0.2498, 0, 0.7338], ["Ni", "2a", 0, 0, 0], ["Ir", "2d", 0, 0.5, 0.5], ["O", "4i", 0.2593, 0, 0.1606], ["O", "8j", 0.0548, 0.254, 0.3132]], "relaxed_in": "r²SCAN+U (U = 2.4 eV on Ni)", "starting_structure": "a calculated one from the Alexandria database"}, "values": {"mean_charges_e": {"Ca": 1.62, "Ni": 1.4, "Ir": 2.25, "O": -1.15}, "mean_basin_volumes_Å3": {"Ca": 11.6, "Ni": 8.3, "Ir": 10.4, "O": 12.1}}, "ground_state": {"method": "r²SCAN+U", "program": "our DFT code", "energy_above_hull_meV_per_atom": 26, "magnetic_order": "antiferromagnetic"}, "notes_on_the_results": {"notes": ["The remaining notes are on the crystal's structure and ground state.", "The crystal lies 26 meV per atom above another structure of this formula, one from the Materials Project in space group P2_1/c.", "In its magnetic order, a distortion shifts atoms by up to 0.03 Å, which is averaged out in the structure that is given.", "The crystal has moments on Ir, which has no U, and in our tests on such compounds the gap in r²SCAN+U was typically a third of HSE06's."]}, "run_times": {"this_property": ["Our DFT code, r²SCAN+U single point with Bader charges (20 atoms, 192 k-points, spin-polarised): 44 s on 16 vCPUs (AMD EPYC)."]}}